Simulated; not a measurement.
{"formula": "C3H12N12O2", "space_group": "P-1", "property": "relaxed structure and formation energy", "method": {"name": "r²SCAN+rVV10", "program": "dft", "known_error": "On molecular and organic crystals with hydrogen in our tests, none with a Hubbard U, it put 14 formation energies 0.1 eV per atom below their measured enthalpies, and made volumes 5% too small, on average. Its competing phases and elements may have used any of our builds. Put on one zero, their energies agreed within 0.13 meV per atom in nine of ten, but about one magnetic run in fifty ended in another state."}, "notes": ["The hull is built from a list of measured and predicted phases of these elements, in the same method. Most of those were relaxed by a learned potential and then loosely by DFT, which in a few left the potential's cell as it was.", "The formation energy leaves out zero-point energy, which matters with so much hydrogen, and in our tests those of compounds rich in N–H bonds lay 0.06 to 0.19 eV per atom below their measured enthalpies.", "The cohesive energy is relative to free atoms, and not to free molecules.", "An organic compound can lie far above the hull and still keep, since its bonds change only over high barriers.", "The groups are judged by their atoms' distances, and leave out bonds to metals.", "A label such as C1 counts that element's sites, in the structure's order.", "The formation energy is relative to graphite, H₂ molecules, O₂ molecules and N₂ molecules.", "Our list of phases has no other structure of this formula, so none was compared.", "In a crystal of molecules, the gap in r²SCAN+rVV10 was typically 35 to 45% narrower than by G₀W₀ in our tests."], "values": {"formation_energy_eV_per_atom": -0.029, "energy_above_hull_meV_per_atom": 370, "cohesive_energy_eV_per_atom": 3.97, "band_gap_eV": 3.5, "gap_is_direct": false, "least_direct_gap_eV": 3.55, "density_g_per_cm3": 1.66, "volume_Å3_per_atom": 8.58, "magnetic_order": "none", "covalent_groups_of_non_metals_per_formula_unit": {"CH9N6": 1, "C2H3N6O2": 1}, "dimensions_of_bonding": 0, "is_polar": false, "nearest_neighbours_Å": {"H–N": 1.02, "C–H": 1.09, "O–N": 1.25, "N–N": 1.3, "C–N": 1.33}, "neighbours": {"C1 and C3": "3 N at 1.33 to 1.36 Å", "C2": "3 H at 1.09 Å and 1 N at 1.45 Å", "H1, H2, H8 and H12": "1 N at 1.02 Å, facing 1 N at 2.02 to 2.23 Å (N–H···N 144 to 167°)", "H3, H7 and H10": "1 C at 1.09 Å", "H4": "1 N at 1.02 Å, facing 1 O at 1.95 Å (N–H···O 150°)", "H5, H6 and H11": "1 N at 1.02 Å, facing 1 O at 2.01 to 2.23 Å (N–H···O 135 to 150°)", "H9": "1 N at 1.02 Å, facing 1 O at 2.60 Å (N–H···O 116°)", "O1 and O2": "1 N at 1.25 to 1.27 Å", "N1, N7 and N11": "2 H at 1.02 Å (107 to 110° apart) and 1 N at 1.40 to 1.41 Å", "N2, N4 and N5": "1 H at 1.02 Å, 1 C at 1.33 Å and 1 N at 1.40 to 1.41 Å (C–N–N 118 to 119°)", "N3": "2 N at 1.31 Å (107° apart)", "N6, N9 and N10": "1 N at 1.30 to 1.33 Å and 1 C at 1.34 to 1.36 Å (N–N–C 102 to 118°)", "N8": "2 N at 1.31 and 1.33 Å and 1 C at 1.45 Å", "N12": "2 O at 1.25 and 1.27 Å and 1 N at 1.30 Å"}, "lowest_mixture_of_other_formulas": [{"formula": "NH4CH2O2N", "space_group": "Ibam", "share_of_atoms": 0.379, "formation_energy_eV_per_atom": -0.731, "structure_is_from": "the Materials Project"}, {"formula": "C3H6N6", "space_group": "P2_1/c", "share_of_atoms": 0.345, "formation_energy_eV_per_atom": -0.23}, {"formula": "N2", "space_group": "P4_2/mnm", "share_of_atoms": 0.184, "formation_energy_eV_per_atom": -0.047, "structure_is_from": "the Materials Project"}, {"formula": "NH3", "space_group": "P2_13", "share_of_atoms": 0.092, "formation_energy_eV_per_atom": -0.365, "structure_is_from": "the Materials Project"}], "energy_above_that_mixture_meV_per_atom": 370}, "measured": ["Measured at 173 K: a = 6.917 Å, b = 7.583 Å, c = 11.015 Å, α = 97.32°, β = 106.03° and γ = 104.98° (Inorganic Chemistry, 2011; COD 4324442). The relaxed volume is 5.0% smaller. In the measured cell, the relaxed fractional coordinates put every atom but H within 0.16 Å of its measured place, and every H within 0.34 Å. A measured place of H is often rough, above all where it was found with X-rays, which hardly see H and put it too near the atom that it is bonded to.", "Measured: volume 9.03 Å³/atom (173 K, diffraction).", "Measured: volume 9.06 Å³/atom (200 K, diffraction)."], "structure": {"cell": {"a": 6.644, "b": 7.54, "c": 10.806, "alpha": 97.2, "beta": 104.71, "gamma": 104.07}, "sites": [["C", "2i", 0.0769, 0.2899, 0.4981], ["C", "2i", 0.2403, 0.1983, 0.9909], ["C", "2i", 0.2783, 0.6709, 0.0456], ["H", "2i", 0.0062, 0.2605, 0.2225], ["H", "2i", 0.1009, 0.3838, 0.6853], ["H", "2i", 0.102, 0.1342, 1.0229], ["H", "2i", 0.1709, 0.1237, 0.2487], ["H", "2i", 0.1876, 0.9217, 0.6125], ["H", "2i", 0.266, 0.9474, 0.4066], ["H", "2i", 0.2211, 0.1278, 0.8926], ["H", "2i", 0.3226, 0.3901, 0.4238], ["H", "2i", 0.3716, 0.7941, 0.473], ["H", "2i", 0.3893, 0.1944, 0.0596], ["H", "2i", 0.3921, 0.6525, 0.6796], ["H", "2i", 0.4716, 0.4697, 0.7158], ["O", "2i", 0.4229, 0.1678, 0.7249], ["O", "2i", 0.4508, 0.0727, 0.2778], ["N", "2i", 0.0649, 0.1787, 0.2828], ["N", "2i", 0.119, 0.8291, 0.5258], ["N", "2i", 0.158, 0.4444, 0.881], ["N", "2i", 0.1647, 0.4127, 0.6111], ["N", "2i", 0.1818, 0.2871, 0.4079], ["N", "2i", 0.1765, 0.622, 0.9148], ["N", "2i", 0.2291, 0.8206, 0.4318], ["N", "2i", 0.246, 0.3905, 0.9873], ["N", "2i", 0.3024, 0.8481, 0.1062], ["N", "2i", 0.3239, 0.5248, 0.0935], ["N", "2i", 0.3835, 0.5189, 0.6428], ["N", "2i", 0.4455, 0.9132, 0.2206]], "relaxed_in": "r²SCAN+rVV10", "before_relaxation": {"source": "a measured one from the Crystallography Open Database", "space_group": "P-1", "cell": {"a": 6.917, "b": 7.583, "c": 11.015, "alpha": 97.32, "beta": 106.03, "gamma": 104.98}, "sites": [["C", "2i", 0.0798, 0.2909, 0.4952], ["C", "2i", 0.2448, 0.2027, 0.985], ["C", "2i", 0.2711, 0.6721, 0.0488], ["H", "2i", 0.01, 0.245, 0.231], ["H", "2i", 0.119, 0.387, 0.6697], ["H", "2i", 0.122, 0.141, 0.9983], ["H", "2i", 0.142, 0.131, 0.2583], ["H", "2i", 0.179, 0.908, 0.6087], ["H", "2i", 0.23, 0.928, 0.4095], ["H", "2i", 0.245, 0.149, 0.9023], ["H", "2i", 0.296, 0.378, 0.4235], ["H", "2i", 0.332, 0.809, 0.4667], ["H", "2i", 0.368, 0.2, 0.0492], ["H", "2i", 0.397, 0.632, 0.6744], ["H", "2i", 0.468, 0.472, 0.705], ["O", "2i", 0.4336, 0.1618, 0.7248], ["O", "2i", 0.4392, 0.0724, 0.2852], ["N", "2i", 0.0582, 0.178, 0.2813], ["N", "2i", 0.1121, 0.8272, 0.5308], ["N", "2i", 0.17, 0.4528, 0.8805], ["N", "2i", 0.174, 0.4074, 0.6092], ["N", "2i", 0.1748, 0.293, 0.4049], ["N", "2i", 0.1834, 0.6293, 0.9182], ["N", "2i", 0.209, 0.8221, 0.4341], ["N", "2i", 0.2469, 0.3958, 0.9859], ["N", "2i", 0.2875, 0.8476, 0.1125], ["N", "2i", 0.3124, 0.5259, 0.0945], ["N", "2i", 0.3894, 0.5139, 0.6405], ["N", "2i", 0.4323, 0.9147, 0.2245]]}}, "notes_on_the_results": {"notes": ["DFT reaches this structure both by itself and after a learned potential has taken the relaxation's first steps. No distortion of lower symmetry was looked for, except any that an order of spins or orbitals brings, so the crystal may be unstable against one.", "Its volume ends 5% smaller than in the measured structure from which it began. The calculation leaves out thermal and zero-point expansion.", "The strongest bonds, judged by their lengths, form separate CH₉N₆ and C₂H₃O₂N₆ groups, and the shortest contact between those is H–O at 1.95 Å. Between atoms other than H it is O–N at 2.88 Å.", "The relaxed crystal is itself among the listed phases, and the Materials Project or the COD lists a sample in its space group.", "No moments survive from a start with parallel spins.", "The band gap is indirect, from a point near k = (0.18, 0.06, −0.18) to the zone-boundary point k = (0.5, −0.5, 0). The least direct gap lies at the zone-boundary point k = (−0.5, 0.5, 0.5). Here k is in the reciprocal axes of the conventional cell."]}, "run_times": {"relaxation_and_ground_state": ["The learned potential PET-MAD, first guess at the structure, which DFT may not use (58 atoms): 40 s on 4 vCPUs (Intel Xeon).", "r²SCAN+rVV10 single point, 2 runs (58 atoms, 18 k-points, spin-polarised): 11 to 13 s each on 16 vCPUs (AMD EPYC).", "r²SCAN+rVV10 relaxation, 4 runs (58 atoms): from 11 s (24 k-points, 2 steps) to 35 s (18 k-points, 19 steps) on 16 vCPUs, summing to 1.7 min.", "r²SCAN+rVV10 single point with band energies, 3 runs (58 atoms, 24 k-points): from 11 s (bands at 15 k-points) to 27 s (bands at 111 k-points) on 16 vCPUs, summing to 57 s.", "Together these used 51 vCPU-minutes."]}}